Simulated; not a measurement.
{"subject": "Diffusion of Cu in place of Ru, with one Ru vacancy, along the coincidence interface of RuAl(110) with Ti-terminated TiN(111)", "series": ["Vacancies, alone or with a guest, diffusing along the coincidence interface of RuAl(110) with Ti-terminated TiN(111), in which the moving element changes", "Diffusion of Cu in place of Ru, with one Ru vacancy, along interfaces of RuAl (CsCl type), in which the liner or cap changes"], "method": "Plane-wave PAW r²SCAN, at a cutoff of 510 eV, with no spin–orbit coupling, zero-point energy, tunnelling or entropy. The periodic cell has 303 sites and one defect, 8.9 Å from its images. Its size is fixed, as are the atoms at its second interface, 12.9 Å away through the RuAl and 9.5 Å on the other side. The perfect crystal's cell has 128 sites, and meshes that are about as dense. The perfect crystal's lowest form was also relaxed in r²SCAN in a cell of 432 sites. That changes its lowest energy by -0.15 eV in r²SCAN, and the segregation energies count from there. PBEsol and RPBE take r²SCAN's change. The perfect crystal's barriers are still the smaller cell's. A learned potential proposed the defect's forms and the hops between them, some of several atoms at once, from 4.5 Å into the RuAl, where heights are negative, to 1.0 Å beyond the interface. The guest wasn't tried on the sites of the TiN or inside that, where it may lie lower. An optimiser of ours then relaxed on r²SCAN's forces the forms that might be lowest, and the forms and saddles of the lowest routes, aiming at 0.03 eV/Å, on 3 k-points and with a Gaussian smearing of 0.25 eV. Those runs had no spin. It passed by those of the host's hops that the potential, corrected by the case's DFT results, put about 0.3 eV or more under their route's top. Hops in which atoms pass from site to site in a ring round the cell, or that take an antisite about half its width from the rest of the defect, were left out. Each relaxed hop was traced from end to end, in steps that move no atom by more than about 1 Å, so a short one may have no points but its ends and its top. No frequencies were calculated. Each energy is a single point on 17 k-points, with a search for lower electronic states, extrapolated from a smearing of 0.15 eV. There the program solves a few k-points and interpolates to the rest, and the search's trials take a coarser mesh. The other methods are such single points on r²SCAN's deciding structures, on 17 k-points, scaled to their own volume of RuAl: PBEsol (480 eV, lengths × 0.9975) and RPBE (480 eV, lengths × 1.0131). Lengths, charges and moments are r²SCAN's. A route is a chain of hops that carries Cu on without end, at least partly along the named direction, and its migration barrier is its highest point over that defect's lowest form. A guest and its vacancy or extra atom travel together, within about half the cell's width, so routes on which they part are left out. Of the host's atoms only Ru was sent from site to site, so forms and routes with antisites weren't sought, though any that turned up count. They could raise or lower the barrier. Each migration barrier counts from the lowest state in its own cell, so where the interface binds the mover it can have a higher one than the crystal and still carry more.", "known_errors": "In random cases without a gap, a second search, twice as hard and on another potential, changed the easiest direction's value by 0.03 eV on average (2% of the mean value), and by over 0.1 eV in 4 of 32, and the other direction's by 0.02 eV on average (1% of the mean value), and by over 0.1 eV in 3 of 32. In tests, mostly of metals' grain boundaries, a new search in a cell of about twice the area changed the easiest direction's value by 0.15 eV on average (8% of the mean value), and by over 0.1 eV in 7 of 12, and the other direction's by 0.13 eV on average (6% of the mean value), and by over 0.1 eV in 3 of 11. One ordered boundary or interface at 0 K isn't a real one, which is more disordered and has many routes. ", "lab_check": "This sort missed its lab check, of activation energies along wires' interfaces. Differences between liners or caps were off by 0.39 eV, or 128% of their measured size. Real liners and caps are often amorphous, and ours are crystals.", "clean_interface": {"method": "r²SCAN", "surface_cells_of_wire_and_partner": [13, 21], "angle_between_their_shortest_lattice_vectors_deg": 11.3, "wire_strain_percent": 0, "partner_principal_strains_percent": [1.7, -1.2], "wire_thickness_A": 12.9, "partner_thickness_A": 9.5, "wire_atoms_in_a_full_layer": 26, "wire_atoms_added_at_the_interface": 0, "wires_outer_layers": [{"atoms": 26, "spacing_from_the_partners_first_layer_A": 2.29}], "pairs_across_the_interface": {"Al-N": {"shortest_A": 3.57}, "Al-Ti": {"shortest_A": 2.63, "within_3.37_A": {"pairs_per_nm2": 20.8, "mean_A": 2.97}}, "Ru-N": {"shortest_A": 3.34}, "Ru-Ti": {"shortest_A": 2.37, "within_3.67_A": {"pairs_per_nm2": 28.1, "mean_A": 2.94}}}, "work_of_separation_J_m2": 4.7, "work_of_parting_one_layer_within_the_wire_J_m2": 4.18, "found_by": "learned potentials' searches over translations and the number of the wire's formula units, with the lowest forms relaxed in r²SCAN. The orientation and termination were chosen, and the interface was kept sharp."}, "in_the_perfect_crystal": [{"defect": "Cu in place of Ru, with one Ru vacancy", "searched": {"PET-MAD": {"starts": 20, "forms": 6, "paths": 9}, "r²SCAN": {"forms": 6, "paths": 5}}, "forms": [{"form": "A", "Cu": {"neighbours_A": {"Al": [2.61, 2.61, 2.61, 2.61, 2.68, 2.68, 2.68, 2.68], "Ru": [2.89, 2.9, 2.9, 2.9, 2.9]}, "next_atom_beyond_those_A": 4.17, "Voronoi_volume_A3": 14.0, "from_the_nearest_Ru_site_A": 0.07, "Bader_charge_e": -0.76}, "emptiest_Ru_site_before_it_was_emptied": {"neighbours_A": {"Al": [2.58, 2.58, 2.58, 2.58, 2.58, 2.58, 2.58, 2.58], "Ru": [2.98, 2.98, 2.98, 2.98, 2.98, 2.98]}, "next_atom_beyond_those_A": 4.22, "Voronoi_volume_A3": 13.3}, "nearest_atom_to_that_site_now_A": 2.6, "Cu_to_that_A": 3.05, "over_the_lowest_form_eV": {"r²SCAN": 0.0}}, {"form": "B", "Cu": {"neighbours_A": {"Al": [2.64, 2.64, 2.64, 2.64, 2.64, 2.64, 2.64, 2.64], "Ru": [2.93, 2.93, 2.93, 2.93, 2.93, 2.93]}, "next_atom_beyond_those_A": 4.22, "Voronoi_volume_A3": 13.7, "from_the_nearest_Ru_site_A": 0.0, "Bader_charge_e": -0.67}, "emptiest_Ru_site_before_it_was_emptied": {"neighbours_A": {"Al": [2.58, 2.58, 2.58, 2.58, 2.58, 2.58, 2.58, 2.58], "Ru": [2.98, 2.98, 2.98, 2.98, 2.98, 2.98]}, "next_atom_beyond_those_A": 4.22, "Voronoi_volume_A3": 13.3}, "nearest_atom_to_that_site_now_A": 2.58, "Cu_to_that_A": 5.97, "over_the_lowest_form_eV": {"r²SCAN": 0.04}}, {"form": "C", "Cu": {"neighbours_A": {"Al": [2.64, 2.64, 2.64, 2.64, 2.64, 2.64, 2.64, 2.64], "Ru": [2.92, 2.93, 2.93, 2.93, 2.93, 2.93]}, "next_atom_beyond_those_A": 4.22, "Voronoi_volume_A3": 13.7, "from_the_nearest_Ru_site_A": 0.0, "Bader_charge_e": -0.71}, "emptiest_Ru_site_before_it_was_emptied": {"neighbours_A": {"Al": [2.58, 2.58, 2.58, 2.58, 2.58, 2.58, 2.58, 2.58], "Ru": [2.98, 2.98, 2.98, 2.98, 2.98, 2.98]}, "next_atom_beyond_those_A": 4.22, "Voronoi_volume_A3": 13.3}, "nearest_atom_to_that_site_now_A": 2.61, "Cu_to_that_A": 7.31, "over_the_lowest_form_eV": {"r²SCAN": 0.07}}, {"form": "D", "Cu": {"neighbours_A": {"Al": [2.63, 2.63, 2.64, 2.64, 2.64, 2.64, 2.65, 2.65], "Ru": [2.91, 2.91, 2.93, 2.93, 2.94, 2.94]}, "next_atom_beyond_those_A": 4.21, "Voronoi_volume_A3": 13.7, "from_the_nearest_Ru_site_A": 0.01, "Bader_charge_e": -0.7}, "emptiest_Ru_site_before_it_was_emptied": {"neighbours_A": {"Al": [2.58, 2.58, 2.58, 2.58, 2.58, 2.58, 2.58, 2.58], "Ru": [2.98, 2.98, 2.98, 2.98, 2.98, 2.98]}, "next_atom_beyond_those_A": 4.22, "Voronoi_volume_A3": 13.3}, "nearest_atom_to_that_site_now_A": 2.58, "Cu_to_that_A": 4.21, "over_the_lowest_form_eV": {"r²SCAN": 0.08}}], "main_hops": [{"hop": 1, "between_forms": ["A", "A"], "atoms_that_move_A": [["Cu", 3.12]], "Cu_at_the_top": {"neighbours_A": {"Al": [2.37, 2.37, 2.37, 2.37]}, "next_atom_beyond_those_A": 3.28, "Voronoi_volume_A3": 17.9, "Bader_charge_e": -0.85}, "top_over_its_two_ends_eV": {"r²SCAN": [1.79, 1.79]}, "top_over_the_lowest_form_eV": {"r²SCAN": 1.79}}, {"hop": 2, "between_forms": ["one that isn't listed", "D"], "atoms_that_move_A": [["Ru", 2.98]], "Ru_at_the_top": {"neighbours_A": {"Al": [2.38, 2.38, 2.38, 2.38]}, "next_atom_beyond_those_A": 3.29, "Voronoi_volume_A3": 17.6, "Bader_charge_e": -1.58}, "top_over_the_lowest_form_eV": {"r²SCAN": 2.25}}, {"hop": 3, "between_forms": ["A", "D"], "atoms_that_move_A": [["Ru", 2.94]], "Ru_at_the_top": {"neighbours_A": {"Al": [2.37, 2.37, 2.39, 2.39]}, "next_atom_beyond_those_A": 3.24, "Voronoi_volume_A3": 17.7, "Bader_charge_e": -1.61}, "top_over_its_two_ends_eV": {"r²SCAN": [2.27, 2.19]}, "top_over_the_lowest_form_eV": {"r²SCAN": 2.27}}], "lowest_route_in_any_direction": {"hops_in_a_repeat": 7, "repeat_A": 2.98, "highest_hop": 3, "migration_barrier_eV": {"r²SCAN": 2.27, "PBEsol": 2.35, "RPBE": 2.11}}}], "at_the_interface": [{"defect": "Cu in place of Ru, with one Ru vacancy", "searched": {"PET-MAD": {"starts": 292, "forms": 265, "paths": 847}, "r²SCAN": {"forms": 42, "paths": 26, "further_tops_looked_at": 4}}, "forms": [{"form": "A", "Cu": {"height_A": -3.51, "neighbours_A": {"Al": [2.48, 2.53, 2.58, 2.59, 2.61, 2.63, 2.66, 2.66], "Ru": [2.8, 2.82, 2.85, 2.89, 3.14]}, "next_atom_beyond_those_A": 4.06, "Voronoi_volume_A3": 13.2, "from_the_nearest_Ru_site_A": 0.13}, "emptiest_Ru_site_before_it_was_emptied": {"height_A": -1.14, "neighbours_A": {"Ti": [2.37], "Al": [2.5, 2.54, 2.6, 2.6, 2.67, 2.73], "Ru": [2.85, 2.99, 3.03]}, "next_atom_beyond_those_A": 3.13, "Voronoi_volume_A3": 14.3}, "nearest_atom_to_that_site_now_A": 2.25, "Cu_to_that_A": 3.24, "over_the_lowest_form_eV": {"r²SCAN": 0.0}}, {"form": "B", "Cu": {"height_A": -3.42, "neighbours_A": {"Al": [2.55, 2.56, 2.58, 2.6, 2.62, 2.64, 2.65, 2.67], "Ru": [2.82, 2.82, 2.88, 2.9, 3.19]}, "next_atom_beyond_those_A": 4.1, "Voronoi_volume_A3": 13.5, "from_the_nearest_Ru_site_A": 0.11}, "emptiest_Ru_site_before_it_was_emptied": {"height_A": -1.14, "neighbours_A": {"Ti": [2.37], "Al": [2.5, 2.54, 2.6, 2.6, 2.67, 2.73], "Ru": [2.85, 2.99, 3.03]}, "next_atom_beyond_those_A": 3.13, "Voronoi_volume_A3": 14.3}, "nearest_atom_to_that_site_now_A": 2.25, "Cu_to_that_A": 3.12, "over_the_lowest_form_eV": {"r²SCAN": 0.07}}, {"form": "C", "Cu": {"height_A": -3.24, "neighbours_A": {"Al": [2.55, 2.6, 2.64, 2.65, 2.65, 2.67, 2.67, 2.7], "Ru": [2.83, 2.88, 2.89, 2.93, 3.11]}, "next_atom_beyond_those_A": 4.17, "Voronoi_volume_A3": 14.0, "from_the_nearest_Ru_site_A": 0.08, "Bader_charge_e": -0.82}, "emptiest_Ru_site_before_it_was_emptied": {"height_A": -3.22, "neighbours_A": {"Al": [2.51, 2.56, 2.58, 2.58, 2.59, 2.6, 2.6, 2.61], "Ru": [2.94, 2.98, 3.0, 3.02, 3.07, 3.08]}, "next_atom_beyond_those_A": 4.19, "Voronoi_volume_A3": 13.3}, "nearest_atom_to_that_site_now_A": 2.47, "Cu_to_that_A": 3.1, "over_the_lowest_form_eV": {"r²SCAN": 0.3}}, {"form": "D", "Cu": {"height_A": -1.04, "neighbours_A": {"Al": [2.52, 2.66, 2.69, 2.7, 2.71, 2.74], "Ti": [2.75, 2.76, 2.94], "Ru": [2.77, 2.96, 2.98]}, "next_atom_beyond_those_A": 3.7, "Voronoi_volume_A3": 14.9, "from_the_nearest_Ru_site_A": 0.16, "Bader_charge_e": -1.02}, "emptiest_Ru_site_before_it_was_emptied": {"height_A": -3.22, "neighbours_A": {"Al": [2.51, 2.56, 2.56, 2.58, 2.59, 2.59, 2.61, 2.62], "Ru": [2.95, 2.98, 3.0, 3.02, 3.05, 3.15]}, "next_atom_beyond_those_A": 4.19, "Voronoi_volume_A3": 13.3}, "nearest_atom_to_that_site_now_A": 2.49, "Cu_to_that_A": 3.09, "over_the_lowest_form_eV": {"r²SCAN": 0.7}}, {"form": "E", "Cu": {"height_A": -3.24, "neighbours_A": {"Al": [2.59, 2.6, 2.63, 2.64, 2.64, 2.65, 2.68, 2.68], "Ru": [2.88, 2.91, 2.93, 2.96, 2.98, 3.12]}, "next_atom_beyond_those_A": 4.17, "Voronoi_volume_A3": 13.8, "from_the_nearest_Ru_site_A": 0.03, "Bader_charge_e": -0.72}, "emptiest_Ru_site_before_it_was_emptied": {"height_A": -0.94, "neighbours_A": {"Ti": [2.48, 2.69], "Al": [2.54, 2.56, 2.65, 2.7, 2.72, 2.75]}, "next_atom_beyond_those_A": 3.07, "Voronoi_volume_A3": 14.6}, "nearest_atom_to_that_site_now_A": 2.43, "Cu_to_that_A": 4.34, "over_the_lowest_form_eV": {"r²SCAN": 0.83}}, {"form": "F", "Cu": {"height_A": -3.3, "neighbours_A": {"Al": [2.59, 2.6, 2.62, 2.64, 2.64, 2.66, 2.68, 2.69], "Ru": [2.83, 2.89, 2.91, 2.93, 3.11]}, "next_atom_beyond_those_A": 4.14, "Voronoi_volume_A3": 14.1, "from_the_nearest_Ru_site_A": 0.09, "Bader_charge_e": -0.8}, "emptiest_Ru_site_before_it_was_emptied": {"height_A": -0.96, "neighbours_A": {"Al": [2.57, 2.58, 2.64, 2.66, 2.68, 2.7], "Ti": [2.61, 2.64, 2.98], "Ru": [2.97, 3.04, 3.05, 3.14]}, "next_atom_beyond_those_A": 3.59, "Voronoi_volume_A3": 14.3}, "nearest_atom_to_that_site_now_A": 2.5, "Cu_to_that_A": 3.14, "over_the_lowest_form_eV": {"r²SCAN": 0.92}}], "main_hops": [{"hop": 1, "between_forms": ["D", "F"], "atoms_that_move_A": [["Cu", 3.18]], "Cu_at_the_top": {"height_A": -2.21, "neighbours_A": {"Al": [2.36, 2.39, 2.4, 2.41]}, "next_atom_beyond_those_A": 3.2, "Voronoi_volume_A3": 18.4, "Bader_charge_e": -0.81}, "top_over_its_two_ends_eV": {"r²SCAN": [2.02, 1.8]}, "top_over_the_lowest_form_eV": {"r²SCAN": 2.71}}, {"hop": 2, "between_forms": ["one that isn't listed", "one that isn't listed"], "atoms_that_move_A": [["Ru", 3.27]], "Ru_at_the_top": {"height_A": -2.42, "neighbours_A": {"Al": [2.34, 2.35, 2.38, 2.38]}, "next_atom_beyond_those_A": 3.07, "Voronoi_volume_A3": 16.9}, "top_over_the_lowest_form_eV": {"r²SCAN": 3.0}}, {"hop": 3, "between_forms": ["one that isn't listed", "one that isn't listed"], "atoms_that_move_A": [["Ru", 3.3]], "Ru_at_the_top": {"height_A": -2.42, "neighbours_A": {"Al": [2.34, 2.34, 2.37, 2.38]}, "next_atom_beyond_those_A": 3.06, "Voronoi_volume_A3": 16.8}, "top_over_the_lowest_form_eV": {"r²SCAN": 3.01}}, {"hop": 4, "between_forms": ["one that isn't listed", "one that isn't listed"], "atoms_that_move_A": [["Ru", 3.17]], "Ru_at_the_top": {"height_A": -2.19, "neighbours_A": {"Al": [2.34, 2.38, 2.43, 2.44]}, "next_atom_beyond_those_A": 3.13, "Voronoi_volume_A3": 18.1, "Bader_charge_e": -1.71, "moment_muB": 0.59}, "top_over_the_lowest_form_eV": {"r²SCAN": 3.02}}, {"hop": 5, "between_forms": ["E", "C"], "atoms_that_move_A": [["Ru", 3.05]], "Ru_at_the_top": {"height_A": -2.24, "neighbours_A": {"Al": [2.35, 2.37, 2.44, 2.45]}, "next_atom_beyond_those_A": 3.15, "Voronoi_volume_A3": 18.3, "Bader_charge_e": -1.72}, "top_over_its_two_ends_eV": {"r²SCAN": [2.2, 2.73]}, "top_over_the_lowest_form_eV": {"r²SCAN": 3.03}}], "lowest_route_along_[001]": {"hops_in_a_repeat": 42, "repeat_A": {"[001]": 14.91, "[1-10]": 12.65}, "highest_hop": 5, "migration_barrier_eV": {"r²SCAN": 3.03, "PBEsol": 3.03, "RPBE": 2.72}}, "lowest_route_along_[1-10]": {"hops_in_a_repeat": 42, "repeat_A": {"[001]": 14.91, "[1-10]": 12.65}, "highest_hop": 5, "migration_barrier_eV": {"r²SCAN": 3.03, "PBEsol": 3.03, "RPBE": 2.72}}}], "result": {"in the perfect crystal": {"migration_barrier_eV": {"r²SCAN": 2.27, "PBEsol": 2.35, "RPBE": 2.11}}, "along [001]": {"migration_barrier_eV": {"r²SCAN": 3.03, "PBEsol": 3.03, "RPBE": 2.72}}, "along [1-10]": {"migration_barrier_eV": {"r²SCAN": 3.03, "PBEsol": 3.03, "RPBE": 2.72}}, "segregation_energy_eV_negative_if_bound": {"r²SCAN": -0.06, "PBEsol": -0.21, "RPBE": -0.08}, "easiest_top_over_the_lowest_state_in_the_perfect_crystal_eV": {"r²SCAN": 2.96, "PBEsol": 2.82, "RPBE": 2.64}, "easiest_direction_less_the_perfect_crystal_eV": {"r²SCAN": 0.75, "PBEsol": 0.68, "RPBE": 0.61}, "agreement": "The methods agree on the sign. In r²SCAN, PBEsol and RPBE the migration barrier is higher along the interface. They span 0.14 eV, or 19% of the largest.", "with_the_segregation_energy_counted": {"about": "That difference plus the segregation energy is the change in the activation energy of the flux that this defect carries, while it's dilute and in equilibrium with the perfect crystal. A strongly bound one soon fills its sites, and then gains less. Another defect may carry more.", "easiest_direction_less_the_perfect_crystal_eV": {"r²SCAN": 0.69, "PBEsol": 0.48, "RPBE": 0.53}, "agreement": "The methods agree on the sign. In r²SCAN, PBEsol and RPBE that flux has a higher activation energy along the interface. They span 0.21 eV, or 30% of the largest."}, "log10_rates": {"about": "The common logarithm of (kT/h) exp(−E/kT), per second, with that migration barrier as E. The prefactor is assumed, and entropies and correlation are left out, so it may be off by a few powers of ten. It's for a defect that is already there.", "at_100_C": {"easiest direction": {"r²SCAN": -28.0, "PBEsol": -28.0, "RPBE": -23.8, "spread": 4.2}, "perfect crystal": {"r²SCAN": -17.8, "PBEsol": -18.8, "RPBE": -15.6, "spread": 3.2}}, "at_400_C": {"easiest direction": {"r²SCAN": -9.5, "PBEsol": -9.5, "RPBE": -7.2, "spread": 2.3}, "perfect crystal": {"r²SCAN": -3.8, "PBEsol": -4.4, "RPBE": -2.7, "spread": 1.7}}}}, "structures": {"of": "Cu in place of Ru, with one Ru vacancy, at the interface, relaxed in r²SCAN", "cell_A": [[-2.9827, 8.4365, 0.0], [-17.8964, -4.2182, 0.0], [0.049, 0.2962, 22.4024]], "interface_at_z_A": 11.2, "symbols": "Al Al Al Al Al Al Al Al Al Al Al Al Al N N N N N N N N N N N N N N N N N N N N N Ti Ti Ti Ti Ti Ti Ti Ti Ti Ti Ti Ti Ti Ti Ti Ti Ti Ti Ti Ti Ti Ru Ru Ru Ru Ru Ru Ru Ru Ru Ru Ru Ru Ru Al Al Al Al Al Al Al Al Al Al Al Al Al Al Al Al Al Al Al Al Al Al Al Al Al Al Al Al Al Al Al Al Al Al Al Al Al Al Al Al Al Al Al Al Al Al Al Al Al Al Al Al Al Al Al Al Al Al Al Al Al Al Al Al Al Ti Ti Ti Ti Ti Ti Ti Ti Ti Ti Ti Ti Ti Ti Ti Ti Ti Ti Ti Ti Ti N N N N N N N N N N N N N N N N N N N N N Ti Ti Ti Ti Ti Ti Ti Ti Ti Ti Ti Ti Ti Ti Ti Ti Ti Ti Ti Ti Ti N N N N N N N N N N N N N N N N N N N N N Ti Ti Ti Ti Ti Ti Ti Ti Ti Ti Ti Ti Ti Ti Ti Ti Ti Ti Ti Ti Ti Ru Ru Ru Ru Ru Ru Ru Ru Ru Ru Ru Ru Ru Ru Ru Ru Ru Ru Ru Ru Ru Ru Ru Ru Ru Ru Ru Ru Ru Ru Ru Ru Ru Ru Ru Ru Ru Ru Ru Ru Ru Ru Ru Ru Ru Ru Ru Ru Ru Ru Ru Ru Ru Ru Ru Ru Ru Ru Ru Ru Ru Ru Ru Cu", "lowest_form_A": [[4.03, -1.59, 21.94], [6.95, -5.81, 21.9], [7.13, -1.67, 21.92], [10.02, -5.96, 21.93], [10.15, -1.69, 21.92], [10.09, 2.45, 22.09], [13.08, -1.67, 21.99], [12.99, 2.6, 22.22], [15.88, -1.57, 22.02], [15.89, 2.76, 22.1], [18.79, -1.5, 21.97], [0.96, -1.46, 21.97], [3.88, -5.7, 21.92], [9.23, -0.11, 18.36], [12.22, -0.7, 18.42], [15.25, -1.31, 18.45], [4.32, -1.76, 18.39], [7.28, -2.34, 18.38], [10.26, -2.91, 18.4], [13.26, -3.51, 18.44], [16.29, -4.15, 18.46], [17.26, 0.86, 18.39], [2.36, -3.97, 18.36], [5.34, -4.56, 18.34], [8.31, -5.13, 18.35], [11.27, -5.74, 18.42], [11.25, 2.1, 18.47], [14.26, 1.48, 18.45], [18.28, -1.94, 18.45], [3.39, -6.77, 18.4], [6.34, -7.37, 18.36], [6.27, 0.48, 18.34], [16.31, 3.66, 18.43], [1.38, -1.17, 18.41], [7.88, 1.0, 19.54], [10.84, 0.4, 19.61], [13.87, -0.18, 19.61], [3.0, -0.6, 19.55], [5.92, -1.18, 19.51], [8.88, -1.78, 19.5], [11.91, -2.39, 19.59], [14.98, -3.02, 19.61], [15.96, 1.95, 19.55], [18.94, 1.32, 19.56], [4.02, -3.47, 19.6], [6.99, -4.0, 19.59], [9.95, -4.54, 19.56], [12.9, -5.14, 19.56], [12.93, 2.61, 19.59], [16.93, -0.79, 19.58], [20.0, -1.41, 19.52], [5.09, -6.22, 19.53], [7.98, -6.8, 19.52], [18.03, -3.61, 19.62], [17.98, 4.23, 19.57], [2.46, -3.58, 21.7], [2.43, 0.59, 21.65], [5.5, -3.69, 21.69], [5.54, 0.42, 21.64], [8.54, -3.8, 21.67], [8.69, 0.41, 21.73], [11.52, -3.85, 21.67], [11.71, 0.44, 21.82], [14.39, -3.86, 21.79], [14.58, 0.6, 21.77], [17.24, -3.67, 21.85], [17.43, 0.62, 21.72], [20.23, -3.58, 21.75], [3.95, 0.22, 1.49], [6.96, -4.03, 1.49], [6.98, 0.17, 1.51], [9.96, -4.06, 1.51], [9.98, 0.15, 1.61], [12.9, -4.04, 1.61], [12.96, 0.19, 1.67], [15.84, -4.0, 1.68], [15.9, 0.24, 1.63], [18.82, -3.95, 1.62], [18.83, 0.27, 1.54], [3.92, -8.16, 1.54], [3.93, -3.97, 1.5], [6.93, -6.11, 3.66], [6.93, -1.9, 3.66], [9.91, -6.12, 3.7], [9.93, -1.9, 3.72], [9.89, 2.31, 3.79], [12.9, -1.9, 3.77], [12.89, 2.32, 3.84], [15.87, -1.89, 3.78], [15.89, 2.34, 3.81], [18.84, -1.88, 3.74], [0.96, -1.87, 3.72], [3.94, -6.1, 3.68], [3.94, -1.88, 3.66], [6.93, -3.99, 5.62], [6.89, 0.23, 5.78], [9.88, -3.98, 5.76], [9.87, 0.24, 5.82], [12.86, -3.99, 5.85], [12.87, 0.22, 5.87], [15.86, -4.0, 5.88], [15.88, 0.21, 5.86], [18.86, -4.01, 5.82], [18.86, 0.2, 5.8], [0.96, 0.22, 5.75], [3.9, -4.01, 5.65], [3.95, 0.23, 5.73], [6.86, -1.8, 7.86], [9.84, -6.06, 7.93], [9.8, -1.83, 7.92], [9.85, 2.39, 8.02], [12.83, -1.85, 8.01], [12.86, 2.34, 8.03], [15.88, -1.9, 8.02], [15.89, 2.27, 8.0], [18.9, -1.94, 7.97], [0.99, -1.96, 7.97], [3.94, -6.19, 7.87], [3.9, -1.86, 7.91], [6.91, -6.14, 7.88], [6.77, 0.32, 9.96], [9.7, -3.84, 9.83], [9.72, 0.3, 10.01], [12.82, -3.87, 9.98], [12.75, 0.26, 10.0], [15.93, -4.02, 10.02], [15.85, 0.19, 9.98], [19.0, -4.13, 9.99], [18.95, 0.09, 9.94], [1.07, 0.13, 9.9], [3.96, -4.14, 9.86], [3.91, 0.29, 9.93], [6.79, -4.01, 9.73], [12.94, 2.62, 12.33], [15.91, 2.08, 12.31], [18.9, 1.5, 12.35], [8.04, 0.99, 12.33], [11.05, 0.4, 12.42], [14.01, -0.19, 12.4], [16.94, -0.78, 12.36], [19.87, -1.39, 12.34], [3.02, -0.62, 12.35], [6.07, -1.21, 12.3], [9.1, -1.78, 12.3], [12.05, -2.37, 12.37], [14.94, -3.01, 12.4], [17.83, -3.6, 12.38], [17.86, 4.24, 12.37], [4.0, -3.34, 12.38], [7.06, -3.97, 12.34], [10.06, -4.67, 12.36], [12.98, -5.28, 12.36], [4.96, -6.23, 12.2], [7.99, -6.82, 12.33], [12.65, 0.96, 13.54], [15.61, 0.38, 13.52], [18.56, -0.22, 13.5], [7.72, -0.68, 13.51], [10.7, -1.26, 13.55], [13.66, -1.85, 13.58], [16.58, -2.45, 13.55], [19.54, -3.05, 13.49], [2.68, -2.25, 13.53], [5.69, -2.87, 13.47], [8.7, -3.48, 13.45], [11.66, -4.08, 13.5], [14.6, -4.68, 13.56], [14.59, 3.18, 13.57], [17.57, 2.59, 13.55], [3.67, -5.07, 13.44], [6.65, -5.68, 13.41], [9.67, -6.31, 13.48], [9.67, 1.53, 13.52], [1.67, 0.56, 13.42], [4.7, -0.09, 13.47], [11.31, 2.08, 14.73], [14.28, 1.5, 14.72], [17.26, 0.91, 14.71], [6.33, 0.47, 14.68], [9.33, -0.12, 14.73], [12.32, -0.72, 14.77], [15.29, -1.32, 14.76], [18.26, -1.92, 14.71], [1.37, -1.1, 14.7], [4.36, -1.74, 14.68], [7.35, -2.36, 14.67], [10.32, -2.94, 14.69], [13.28, -3.54, 14.74], [16.25, -4.13, 14.77], [16.26, 3.71, 14.74], [2.34, -3.93, 14.7], [5.33, -4.57, 14.64], [8.32, -5.16, 14.67], [11.32, -5.76, 14.7], [3.35, -6.75, 14.65], [6.31, -7.35, 14.64], [10.96, 0.42, 15.98], [13.94, -0.17, 16.0], [16.93, -0.79, 15.98], [6.0, -1.21, 15.92], [8.98, -1.8, 15.94], [11.96, -2.4, 15.98], [14.94, -2.99, 16.01], [17.92, -3.6, 15.99], [18.92, 1.42, 15.95], [4.01, -3.42, 15.92], [6.99, -4.02, 15.91], [9.97, -4.61, 15.94], [12.96, -5.21, 15.98], [12.95, 2.63, 16.0], [15.93, 2.03, 15.98], [19.92, -1.4, 15.94], [5.01, -6.23, 15.91], [7.98, -6.83, 15.91], [7.98, 1.02, 15.94], [17.93, 4.23, 15.95], [3.02, -0.6, 15.93], [9.62, 1.56, 17.23], [12.59, 0.98, 17.26], [15.58, 0.35, 17.24], [4.65, -0.06, 17.16], [7.62, -0.66, 17.15], [10.61, -1.26, 17.19], [13.61, -1.86, 17.24], [16.62, -2.46, 17.27], [17.61, 2.54, 17.21], [2.68, -2.3, 17.2], [5.66, -2.88, 17.19], [8.62, -3.46, 17.18], [11.6, -4.05, 17.22], [14.6, -4.67, 17.24], [14.62, 3.16, 17.25], [18.57, -0.28, 17.21], [3.68, -5.1, 17.16], [6.67, -5.68, 17.14], [9.64, -6.28, 17.17], [19.6, -3.08, 17.22], [1.69, 0.54, 17.19], [2.44, -1.85, 1.56], [5.42, -6.09, 1.53], [5.47, -1.9, 1.54], [8.44, -6.15, 1.53], [8.48, -1.94, 1.56], [11.44, -6.18, 1.61], [11.45, -1.93, 1.6], [11.42, 2.28, 1.74], [14.4, -1.9, 1.65], [14.4, 2.35, 1.74], [17.35, -1.86, 1.63], [17.36, 2.38, 1.64], [2.42, -6.05, 1.59], [2.45, 0.23, 3.64], [5.43, -4.0, 3.61], [5.44, 0.21, 3.62], [8.44, -4.01, 3.6], [8.42, 0.2, 3.68], [11.4, -4.02, 3.69], [11.41, 0.2, 3.74], [14.37, -4.01, 3.76], [14.4, 0.22, 3.76], [17.35, -3.99, 3.75], [17.37, 0.23, 3.71], [20.34, -3.98, 3.68], [2.42, -3.99, 3.63], [5.43, -6.08, 5.81], [5.41, -1.91, 5.79], [8.4, -6.09, 5.79], [8.39, -1.87, 5.79], [11.37, -6.09, 5.86], [11.38, -1.87, 5.86], [11.37, 2.34, 5.91], [14.37, -1.89, 5.9], [14.38, 2.32, 5.91], [17.36, -1.91, 5.88], [17.38, 2.31, 5.86], [2.44, -6.12, 5.8], [2.45, -1.91, 5.8], [5.38, 0.23, 7.92], [8.27, -3.95, 7.8], [8.35, 0.29, 7.93], [11.32, -3.94, 7.93], [11.32, 0.26, 7.97], [14.35, -3.97, 8.0], [14.35, 0.22, 7.98], [17.38, -4.03, 7.98], [17.4, 0.17, 7.96], [20.37, -4.07, 7.91], [2.54, -4.05, 7.88], [2.44, 0.2, 7.85], [5.3, -2.01, 10.15], [8.32, -5.96, 10.13], [8.13, -1.81, 10.1], [11.28, -5.95, 10.25], [11.17, -1.82, 10.19], [11.32, 2.41, 10.25], [14.34, -1.82, 10.28], [14.38, 2.29, 10.22], [17.47, -1.97, 10.25], [17.42, 2.17, 10.21], [2.66, -6.24, 10.13], [2.45, -1.93, 10.2], [5.39, -3.97, 7.69]], "top_of_the_easiest_route_A": [[4.03, -1.59, 21.94], [6.95, -5.81, 21.9], [7.13, -1.67, 21.92], [10.02, -5.96, 21.93], [10.15, -1.69, 21.92], [10.09, 2.45, 22.09], [13.08, -1.67, 21.99], [12.99, 2.6, 22.22], [15.88, -1.57, 22.02], [15.89, 2.76, 22.1], [18.79, -1.5, 21.97], [0.96, -1.46, 21.97], [3.88, -5.7, 21.92], [9.23, -0.11, 18.36], [12.22, -0.7, 18.42], [15.25, -1.31, 18.45], [4.32, -1.76, 18.39], [7.28, -2.34, 18.38], [10.26, -2.91, 18.4], [13.26, -3.51, 18.44], [16.29, -4.15, 18.46], [17.26, 0.86, 18.39], [2.36, -3.97, 18.36], [5.34, -4.56, 18.34], [8.31, -5.13, 18.35], [11.27, -5.74, 18.42], [11.25, 2.1, 18.47], [14.26, 1.48, 18.45], [18.28, -1.94, 18.45], [3.39, -6.77, 18.4], [6.34, -7.37, 18.36], [6.27, 0.48, 18.34], [16.31, 3.66, 18.43], [1.38, -1.17, 18.41], [7.88, 1.0, 19.54], [10.84, 0.4, 19.61], [13.87, -0.18, 19.61], [3.0, -0.6, 19.55], [5.92, -1.18, 19.51], [8.88, -1.78, 19.5], [11.91, -2.39, 19.59], [14.98, -3.02, 19.61], [15.96, 1.95, 19.55], [18.94, 1.32, 19.56], [4.02, -3.47, 19.6], [6.99, -4.0, 19.59], [9.95, -4.54, 19.56], [12.9, -5.14, 19.56], [12.93, 2.61, 19.59], [16.93, -0.79, 19.58], [20.0, -1.41, 19.52], [5.09, -6.22, 19.53], [7.98, -6.8, 19.52], [18.03, -3.61, 19.62], [17.98, 4.23, 19.57], [2.46, -3.58, 21.7], [2.43, 0.59, 21.65], [5.5, -3.69, 21.69], [5.54, 0.42, 21.64], [8.54, -3.8, 21.67], [8.69, 0.41, 21.73], [11.52, -3.85, 21.67], [11.71, 0.44, 21.82], [14.39, -3.86, 21.79], [14.58, 0.6, 21.77], [17.24, -3.67, 21.85], [17.43, 0.62, 21.72], [20.23, -3.58, 21.75], [3.96, 0.22, 1.49], [6.97, -4.03, 1.49], [6.99, 0.17, 1.51], [9.96, -4.06, 1.5], [9.99, 0.16, 1.6], [12.92, -4.03, 1.6], [12.97, 0.2, 1.68], [15.86, -3.99, 1.68], [15.9, 0.24, 1.64], [18.83, -3.95, 1.63], [18.84, 0.27, 1.55], [3.92, -8.17, 1.53], [3.94, -3.97, 1.51], [6.95, -6.12, 3.64], [6.96, -1.9, 3.65], [9.93, -6.12, 3.68], [9.94, -1.89, 3.7], [9.92, 2.33, 3.79], [12.89, -1.89, 3.74], [12.91, 2.35, 3.85], [15.89, -1.88, 3.79], [15.91, 2.34, 3.81], [18.85, -1.88, 3.74], [0.97, -1.88, 3.74], [3.98, -6.1, 3.64], [3.96, -1.89, 3.66], [6.94, -4.0, 5.68], [6.93, 0.23, 5.75], [9.93, -3.98, 5.72], [9.91, 0.26, 5.82], [12.83, -3.98, 5.75], [12.87, 0.26, 5.87], [15.91, -3.96, 5.83], [15.88, 0.21, 5.86], [18.9, -3.98, 5.84], [18.89, 0.21, 5.8], [0.99, 0.18, 5.78], [3.96, -4.0, 5.7], [3.96, 0.21, 5.74], [6.88, -1.88, 7.85], [9.92, -6.07, 7.91], [9.87, -1.81, 7.91], [9.82, 2.34, 7.99], [12.81, -1.76, 7.99], [12.9, 2.38, 8.03], [15.73, -1.78, 7.92], [15.93, 2.3, 8.02], [19.13, -1.81, 7.79], [1.0, -1.96, 7.96], [4.03, -6.16, 7.87], [3.97, -1.89, 7.89], [6.98, -6.12, 7.84], [6.82, 0.28, 9.94], [9.84, -3.83, 9.82], [9.74, 0.29, 10.0], [12.8, -3.86, 10.02], [12.79, 0.31, 10.0], [15.74, -4.06, 10.15], [15.76, 0.23, 9.97], [19.26, -4.3, 10.18], [18.93, -0.06, 9.95], [1.14, 0.08, 9.96], [4.03, -4.17, 9.84], [4.02, 0.18, 9.89], [6.92, -3.99, 9.7], [12.93, 2.61, 12.34], [15.92, 2.08, 12.31], [18.9, 1.47, 12.33], [8.01, 1.0, 12.32], [11.04, 0.4, 12.42], [14.01, -0.2, 12.4], [16.94, -0.77, 12.34], [19.88, -1.39, 12.37], [3.0, -0.6, 12.34], [6.06, -1.2, 12.31], [9.08, -1.78, 12.31], [12.03, -2.38, 12.39], [14.88, -3.02, 12.43], [17.82, -3.63, 12.34], [17.85, 4.24, 12.43], [3.98, -3.33, 12.38], [7.0, -3.99, 12.33], [10.01, -4.68, 12.36], [12.94, -5.29, 12.37], [4.89, -6.22, 12.31], [7.93, -6.81, 12.3], [12.65, 0.95, 13.53], [15.63, 0.36, 13.5], [18.56, -0.22, 13.52], [7.7, -0.68, 13.5], [10.69, -1.27, 13.55], [13.64, -1.85, 13.58], [16.57, -2.45, 13.49], [19.52, -3.06, 13.51], [2.67, -2.25, 13.53], [5.67, -2.86, 13.48], [8.67, -3.48, 13.44], [11.64, -4.08, 13.5], [14.59, -4.69, 13.57], [14.59, 3.18, 13.55], [17.57, 2.58, 13.55], [3.63, -5.04, 13.49], [6.62, -5.68, 13.46], [9.64, -6.31, 13.48], [9.66, 1.52, 13.52], [1.66, 0.54, 13.48], [4.68, -0.08, 13.47], [11.31, 2.08, 14.73], [14.27, 1.49, 14.72], [17.25, 0.9, 14.7], [6.32, 0.48, 14.68], [9.32, -0.12, 14.73], [12.32, -0.72, 14.76], [15.29, -1.33, 14.74], [18.23, -1.93, 14.7], [1.36, -1.12, 14.71], [4.35, -1.73, 14.69], [7.34, -2.36, 14.66], [10.31, -2.94, 14.69], [13.26, -3.54, 14.76], [16.25, -4.12, 14.75], [16.25, 3.71, 14.75], [2.31, -3.93, 14.7], [5.32, -4.54, 14.68], [8.31, -5.15, 14.68], [11.3, -5.77, 14.7], [3.33, -6.75, 14.7], [6.3, -7.36, 14.65], [10.96, 0.42, 15.98], [13.94, -0.18, 15.99], [16.92, -0.8, 15.97], [5.99, -1.21, 15.92], [8.97, -1.81, 15.94], [11.95, -2.4, 15.98], [14.94, -2.99, 16.0], [17.91, -3.6, 15.98], [18.91, 1.41, 15.96], [4.0, -3.42, 15.93], [6.98, -4.01, 15.91], [9.96, -4.61, 15.94], [12.95, -5.21, 15.98], [12.95, 2.63, 16.0], [15.93, 2.02, 15.98], [19.9, -1.4, 15.95], [5.0, -6.23, 15.93], [7.98, -6.83, 15.91], [7.97, 1.01, 15.94], [17.92, 4.22, 15.96], [3.01, -0.6, 15.94], [9.61, 1.56, 17.22], [12.58, 0.98, 17.26], [15.58, 0.35, 17.23], [4.65, -0.06, 17.16], [7.62, -0.66, 17.15], [10.61, -1.26, 17.19], [13.61, -1.86, 17.24], [16.61, -2.47, 17.27], [17.61, 2.54, 17.22], [2.69, -2.3, 17.2], [5.66, -2.87, 17.19], [8.62, -3.46, 17.18], [11.6, -4.06, 17.22], [14.6, -4.67, 17.24], [14.61, 3.16, 17.24], [18.57, -0.28, 17.21], [3.68, -5.09, 17.17], [6.67, -5.69, 17.15], [9.64, -6.28, 17.17], [19.59, -3.08, 17.23], [1.69, 0.54, 17.2], [2.45, -1.85, 1.56], [5.43, -6.09, 1.52], [5.48, -1.9, 1.54], [8.45, -6.15, 1.52], [8.49, -1.94, 1.55], [11.44, -6.17, 1.6], [11.45, -1.92, 1.6], [11.43, 2.29, 1.74], [14.41, -1.89, 1.65], [14.41, 2.35, 1.74], [17.36, -1.86, 1.63], [17.37, 2.38, 1.64], [2.43, -6.06, 1.58], [2.47, 0.22, 3.63], [5.46, -4.0, 3.6], [5.45, 0.21, 3.62], [8.45, -4.01, 3.61], [8.44, 0.2, 3.67], [11.4, -4.01, 3.64], [11.42, 0.23, 3.74], [14.39, -3.99, 3.74], [14.4, 0.23, 3.78], [17.39, -3.99, 3.76], [17.38, 0.23, 3.73], [20.37, -3.98, 3.69], [2.46, -3.99, 3.65], [5.46, -6.12, 5.75], [5.44, -1.89, 5.75], [8.44, -6.1, 5.76], [8.42, -1.86, 5.78], [11.4, -6.08, 5.84], [11.39, -1.85, 5.84], [11.41, 2.44, 5.96], [14.34, -1.92, 5.89], [14.4, 2.38, 5.94], [17.39, -1.9, 5.92], [17.38, 2.31, 5.9], [2.53, -6.13, 5.75], [2.48, -1.91, 5.8], [5.45, -4.03, 7.78], [5.44, 0.23, 7.87], [8.43, -3.95, 7.79], [8.37, 0.25, 7.92], [11.43, -3.92, 7.91], [11.34, 0.31, 7.98], [14.34, 0.29, 7.97], [17.54, -3.08, 8.96], [17.4, 0.11, 7.96], [20.37, -4.05, 7.96], [2.54, -4.0, 7.9], [2.47, 0.17, 7.89], [5.33, -2.0, 10.15], [8.49, -5.96, 10.13], [8.2, -1.84, 10.1], [11.37, -5.98, 10.23], [11.24, -1.78, 10.18], [11.32, 2.41, 10.17], [14.37, -1.86, 10.19], [14.4, 2.41, 10.2], [17.48, 2.02, 10.22], [2.62, -6.28, 10.15], [2.48, -2.04, 10.2], [5.63, -6.16, 10.06], [14.3, -3.95, 7.95]]}, "run_times": ["search for forms and paths on the learned potential PET-MAD (302 atoms): 12,573 s on 16 vCPUs (AMD EPYC).", "r²SCAN relaxations of forms, paths and saddles in the DFT code, 30 runs (302 atoms): 22 to 158 s each on one H100.", "force constants on the learned potential PET-MAD, from which DFT's optimiser starts, 26 runs (302 atoms): 103 to 532 s each on 8 vCPUs (AMD EPYC, Intel Xeon).", "search for forms and paths on the learned potential PET-MAD, 12 runs (127 to 302 atoms): 3 to 828 s each on 8 vCPUs (AMD EPYC, Intel Xeon).", "r²SCAN single point, with a search for lower electronic states, in the DFT code, 21 runs (127 to 432 atoms): 37 to 190 s each on one H100.", "PBEsol stresses of the perfect crystal, for its lattice, in the DFT code (2 atoms): 5 s on 16 vCPUs (AMD EPYC).", "PBEsol single point, with a search for lower electronic states, in the DFT code, 7 runs (127 to 302 atoms): 22 to 53 s each on one H100.", "RPBE stresses of the perfect crystal, for its lattice, in the DFT code (2 atoms): 5 s on 16 vCPUs (AMD EPYC).", "RPBE single point, with a search for lower electronic states, in the DFT code, 7 runs (127 to 302 atoms): 23 to 70 s each on one H100.", "r²SCAN single point, with a search for lower electronic states, in the DFT code, 2 runs (128 to 303 atoms): 28 to 91 s each on one H200.", "PBEsol single point, with a search for lower electronic states, in the DFT code, 2 runs (128 to 303 atoms): 22 to 64 s each on one H200.", "RPBE single point, with a search for lower electronic states, in the DFT code, 2 runs (128 to 303 atoms): 21 to 47 s each on one H200.", "r²SCAN relaxations of forms, paths and saddles in the DFT code, 10 runs (127 atoms): 195 to 922 s each on 8 vCPUs (AMD EPYC 9755).", "r²SCAN single point, with a search for lower electronic states, in the DFT code (128 atoms): 307 s on 16 vCPUs (AMD EPYC).", "r²SCAN relaxation (127 atoms): 112 s on 8 vCPUs (AMD EPYC).", "r²SCAN relaxation (431 atoms): 20 s on one H100."]}